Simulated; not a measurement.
{"formula": "Sr5MnS6", "space_group": "C2/m", "property": "band gap", "method": {"name": "HSE06, without phonons or spin–orbit coupling", "program": "dft", "known_error": "In our tests on eight chalcogenides of divalent manganese, HSE06 missed the measured gap by 0.3 eV on average, and was about 1 eV too narrow in the one oxide."}, "notes": ["Whether the gap is direct is judged in the zone of the magnetic cell, which is twice as large as the crystal's primitive cell and folds its bands.", "Excitations within a partly filled d shell can absorb light far below this gap.", "The remaining notes are on the crystal's structure and ground state.", "r²SCAN+rVV10 can choose the wrong magnetic order, or give one to a crystal that really has none."], "values": {"band_gap_eV": 3.34, "gap_type": "indirect", "least_direct_gap_eV": 3.44}, "structure": {"cell": {"a": 7.214, "b": 12.503, "c": 7.204, "beta": 109.49}, "sites": [["Sr", "2a", 0, 0, 0], ["Sr", "4g", 0, 0.3324, 0], ["Sr", "4h", 0, 0.1664, 0.5], ["Mn", "2d", 0, 0.5, 0.5], ["S", "4i", 0.2661, 0, 0.7366], ["S", "8j", 0.2378, 0.3421, 0.7396]], "relaxed_in": "r²SCAN+rVV10", "starting_structure": "a calculated one from the Alexandria database"}, "ground_state": {"method": "r²SCAN+rVV10", "program": "dft", "energy_above_hull_meV_per_atom": 72, "band_gap_eV": 2.51, "magnetic_order": "antiferromagnetic"}, "notes_on_the_results": {"notes": ["The remaining notes are on the crystal's structure and ground state.", "The spins lie 7.2 Å or more apart and hardly couple, so they would be paramagnetic at all but the lowest temperatures."]}, "run_times": {"this_property": ["HSE06 single point with band energies (24 atoms, 12 k-points, bands at 4 k-points, spin-polarised): 50 s on 16 vCPUs (AMD EPYC)."]}}